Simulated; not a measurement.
{"formula": "C10H12O4", "space_group": "P2_1", "property": "relaxed structure and formation energy", "method": {"name": "r²SCAN+rVV10", "program": "dft", "known_error": "On molecular and organic crystals with hydrogen in our tests, none with a Hubbard U, it put 14 formation energies 0.1 eV per atom below their measured enthalpies, and made volumes 5% too small, on average. Its competing phases and elements may have used any of our builds. Put on one zero, their energies agreed within 0.13 meV per atom in nine of ten, but about one magnetic run in fifty ended in another state."}, "notes": ["The hull is built from a list of measured and predicted phases of these elements, in the same method. Most of those were relaxed by a learned potential and then loosely by DFT, which in a few left the potential's cell as it was.", "The formation energy leaves out zero-point energy, which matters with so much hydrogen.", "The cohesive energy is relative to free atoms, and not to free molecules.", "An organic compound can lie far above the hull and still keep, since its bonds change only over high barriers.", "The groups are judged by their atoms' distances, and leave out bonds to metals.", "A label such as C1 counts that element's sites, in the structure's order.", "The formation energy is relative to graphite, H₂ molecules and O₂ molecules.", "In a crystal of molecules, the gap in r²SCAN+rVV10 was typically 35 to 45% narrower than by G₀W₀ in our tests."], "values": {"formation_energy_eV_per_atom": -0.366, "energy_above_hull_meV_per_atom": 176, "cohesive_energy_eV_per_atom": 4.85, "band_gap_eV": 5.59, "gap_is_direct": false, "least_direct_gap_eV": 5.6, "density_g_per_cm3": 1.48, "volume_Å3_per_atom": 8.45, "magnetic_order": "none", "covalent_groups_of_non_metals_per_formula_unit": {"C10H12O4": 1}, "dimensions_of_bonding": 0, "is_polar": true, "nearest_neighbours_Å": {"C–H": 1.09, "C–O": 1.2, "C–C": 1.5}, "neighbours": {"C1, C3, C4, C6 and C8": "2 H at 1.09 to 1.10 Å (106 to 111° apart) and 2 C at 1.50 to 1.53 Å (C–C–C 85 to 115°)", "C2": "2 O at 1.21 and 1.35 Å (122° apart) and 1 C at 1.51 Å", "C5": "3 C (1 at 1.50, 1 at 1.51 and 1 at 1.53 Å) and 1 O at 1.52 Å", "C7": "2 O at 1.20 and 1.36 Å (126° apart) and 1 C at 1.51 Å", "C9": "1 H at 1.09 Å, 1 O at 1.47 Å and 2 C at 1.51 and 1.53 Å", "C10": "1 H at 1.09 Å and 3 C (1 at 1.52 and 2 at 1.53 Å)", "H1, H2, H3, H4, H5, H6, H7, H8, H9, H10, H11 and H12": "1 C at 1.09 to 1.10 Å", "O1 and O3": "1 C at 1.20 to 1.21 Å", "O2": "2 C at 1.35 and 1.47 Å (108° apart)", "O4": "2 C at 1.36 and 1.52 Å (90° apart)"}, "lowest_mixture_of_other_formulas": [{"formula": "H2O", "space_group": "R-3", "share_of_atoms": 0.462, "formation_energy_eV_per_atom": -1.067, "structure_is_from": "the Materials Project"}, {"formula": "C", "share_of_atoms": 0.346}, {"formula": "CH4", "space_group": "I-43m", "share_of_atoms": 0.192, "formation_energy_eV_per_atom": -0.258, "structure_is_from": "the Materials Project"}], "energy_above_that_mixture_meV_per_atom": 176}, "structure": {"cell": {"a": 5.272, "b": 10.737, "c": 8.146, "beta": 107.55}, "sites": [["C", "2a", 0.0625, 0, 0.0656], ["C", "2a", 0.1109, 0.2167, 0.6757], ["C", "2a", 0.162, 0.2254, 0.18], ["C", "2a", 0.1803, 0.052, 0.3889], ["C", "2a", 0.1985, 0.0879, 0.214], ["C", "2a", 0.3151, 0.1141, 0.7005], ["C", "2a", 0.3413, 0.958, 0.0799], ["C", "2a", 0.3499, 0.303, 0.3223], ["C", "2a", 0.37, 0.2614, 0.5026], ["C", "2a", 0.3864, 0.1209, 0.533], ["H", "2a", -0.0221, 0.0742, 0.3904], ["H", "2a", 0.0323, 0.5486, 0.0553], ["H", "2a", 0.0465, 0.7465, 0.8324], ["H", "2a", 0.0692, 0.4292, 0.91], ["H", "2a", 0.1914, 0.2477, 0.0565], ["H", "2a", 0.202, 0.9516, 0.4078], ["H", "2a", 0.2346, 0.0251, 0.7258], ["H", "2a", 0.2957, 0.4016, 0.3061], ["H", "2a", 0.4135, 0.5875, 0.4551], ["H", "2a", 0.4845, 0.1389, 0.812], ["H", "2a", 0.4621, 0.8066, 0.4045], ["H", "2a", 0.4486, 0.7965, 0.6891], ["O", "2a", 0.056, 0.7305, 0.2515], ["O", "2a", 0.1336, 0.2963, 0.5529], ["O", "2a", 0.4473, 0.8801, 0.0175], ["O", "2a", 0.4661, 0.0427, 0.2014]], "relaxed_in": "r²SCAN+rVV10", "before_relaxation": {"source": "a measured one from the Crystallography Open Database", "space_group": "P2_1", "cell": {"a": 5.386, "b": 10.968, "c": 8.411, "beta": 107.87}, "sites": [["C", "2a", 0.0567, 0, 0.0702], ["C", "2a", 0.112, 0.2127, 0.6648], ["C", "2a", 0.1455, 0.2204, 0.1823], ["C", "2a", 0.1773, 0.0509, 0.3842], ["C", "2a", 0.187, 0.0862, 0.2136], ["C", "2a", 0.3108, 0.1123, 0.6858], ["C", "2a", 0.3312, 0.9661, 0.0768], ["C", "2a", 0.3337, 0.2968, 0.3169], ["C", "2a", 0.3612, 0.2561, 0.4929], ["C", "2a", 0.3776, 0.1196, 0.5236], ["H", "2a", 0.003, 0.0705, 0.392], ["H", "2a", 0.033, 0.5435, 0.031], ["H", "2a", 0.036, 0.7315, 0.822], ["H", "2a", 0.038, 0.4345, 0.904], ["H", "2a", 0.173, 0.2425, 0.063], ["H", "2a", 0.203, 0.9645, 0.398], ["H", "2a", 0.236, 0.0345, 0.709], ["H", "2a", 0.272, 0.3855, 0.309], ["H", "2a", 0.432, 0.5845, 0.47], ["H", "2a", 0.454, 0.1335, 0.782], ["H", "2a", 0.481, 0.7965, 0.429], ["H", "2a", 0.488, 0.7855, 0.692], ["O", "2a", 0.0462, 0.7264, 0.2614], ["O", "2a", 0.13, 0.2901, 0.5443], ["O", "2a", 0.4351, 0.8955, 0.0118], ["O", "2a", 0.449, 0.0482, 0.1973]]}}, "measured": ["Measured at 213 K: a = 5.386 Å, b = 10.968 Å, c = 8.411 Å and β = 107.87° (Doyle et al., Organic letters, 2005; COD 1506736). The relaxed volume is 7.0% smaller. In the measured cell, the relaxed fractional coordinates put every atom but H within 0.19 Å of its measured place, and every H within 0.27 Å. A measured place of H is often rough, above all where it was found with X-rays, which hardly see H and put it too near the atom that it is bonded to."], "notes_on_the_results": {"notes": ["DFT reaches this structure both by itself and after a learned potential has taken the relaxation's first steps. No distortion of lower symmetry was looked for, except any that an order of spins or orbitals brings, so the crystal may be unstable against one.", "Its volume ends 7% smaller than in the measured structure from which it began. The calculation leaves out thermal and zero-point expansion.", "The strongest bonds, judged by their lengths, form separate C₁₀H₁₂O₄ groups, and the shortest contact between those is H–H at 2.08 Å. Between atoms other than H it is C–O at 3.10 Å.", "Another structure of this formula, in space group P2_1/c, made of separate C₅H₆O₂ molecules, lies 33 meV per atom above the crystal.", "No moments survive from a start with parallel spins.", "The band gap is indirect, from Γ to a point near k = (0.33, 0, −0.33). The least direct gap lies at the zone-boundary point k = (0.5, 0, −0.5). Here k is in the reciprocal axes of the conventional cell."]}, "run_times": {"relaxation_and_ground_state": ["The learned potential PET-MAD, first guess at the structure, which DFT may not use (52 atoms): 26 s on 4 vCPUs (Intel Xeon).", "r²SCAN+rVV10 single point, 2 runs (52 atoms, 24 k-points, spin-polarised): 18 s each on 16 vCPUs (Intel Xeon).", "r²SCAN+rVV10 relaxation, 4 runs (52 atoms): from 11 s (20 k-points, 9 steps) to 29 s (24 k-points, 13 steps) on 16 vCPUs, summing to 67 s.", "r²SCAN+rVV10 single point with band energies, 3 runs (52 atoms, 24 k-points): from 8 s (bands at 10 k-points) to 42 s (bands at 79 k-points) on 16 vCPUs (Intel Xeon), summing to 76 s.", "Together these used 49 vCPU-minutes."]}}